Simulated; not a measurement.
{"formula": "Rh3Ir", "space_group": "Cmmm", "property": "relaxed structure and formation energy", "method": {"name": "r²SCAN", "program": "dft", "known_error": "On alloys and other crystals with few anions or none in our tests, it missed measured formation enthalpies by 0.05 eV per atom and volumes by 1.5% on average. Its competing phases and elements may have used any of our builds. Put on one zero, their energies agreed within 0.13 meV per atom in nine of ten, but about one magnetic run in fifty ended in another state."}, "notes": ["A learned potential took the relaxation's first steps, and DFT finished it. No distortion of lower symmetry was looked for, except any that an order of spins or orbitals brings, so the crystal may be unstable against one.", "The values with spin–orbit coupling rest on a further run, with no atom moved. All the others leave it out.", "The hull is built from a list of measured and predicted phases of these elements, in the same method. Most of those were relaxed by a learned potential and then loosely by DFT, which in a few left the potential's cell as it was.", "In our tests the cohesive energies of 22 transition metals missed by 0.4 eV per atom on average, and a compound carries its elements' errors in proportion.", "The states at the Fermi level are averaged over about 0.1 eV.", "A label such as Rh1 counts that element's sites, in the structure's order.", "The formation energy is relative to fcc Rh and fcc Ir."], "structure": {"cell": {"a": 5.387, "b": 7.627, "c": 2.693}, "sites": [["Rh", "2a", 0, 0, 0], ["Rh", "4f", 0.25, 0.25, 0.5], ["Ir", "2b", 0.5, 0, 0]], "relaxed_in": "r²SCAN", "before_relaxation": {"source": "a calculated one from the Alexandria database", "space_group": "Cmmm", "cell": {"a": 5.431, "b": 7.705, "c": 2.723}, "sites": [["Rh", "2a", 0, 0, 0], ["Rh", "4f", 0.25, 0.25, 0.5], ["Ir", "2b", 0.5, 0, 0]]}}, "values": {"formation_energy_eV_per_atom": -0.015, "energy_above_hull_meV_per_atom": 6, "cohesive_energy_eV_per_atom": 5.88, "band_gap_eV": 0.0, "states_at_fermi_level_per_eV_per_atom": 1.16, "unenhanced_sommerfeld_coefficient_mJ_per_K2_per_mol_of_atoms": 2.74, "density_g_per_cm3": 15.04, "volume_Å3_per_atom": 13.83, "magnetic_order": "none", "formation_energy_with_spin_orbit_eV_per_atom": -0.023, "band_gap_with_spin_orbit_eV": 0.0, "states_at_fermi_level_with_spin_orbit_per_eV_per_atom": 1.16, "dimensions_of_bonding": 3, "is_polar": false, "nearest_neighbours_Å": {"Ir–Ir": 2.69, "Rh–Rh": 2.69}, "neighbours": {"Rh1": "10 Rh at 2.69 Å and 2 Ir at 2.69 Å [cuboctahedron]", "Rh2": "8 Rh at 2.69 Å and 4 Ir at 2.69 Å [cuboctahedron]", "Ir": "2 Ir at 2.69 Å and 10 Rh at 2.69 Å [cuboctahedron]"}, "lowest_mixture_of_other_formulas": [{"formula": "Rh4Ir", "space_group": "I4/m", "share_of_atoms": 0.625, "formation_energy_eV_per_atom": -0.018, "structure_is_from": "Alexandria"}, {"formula": "Rh2Ir", "space_group": "Immm", "share_of_atoms": 0.375, "formation_energy_eV_per_atom": -0.025, "structure_is_from": "Alexandria"}], "energy_above_that_mixture_meV_per_atom": 6}, "notes_on_the_results": {"notes": ["Another structure of this formula, one from the Materials Project in space group I4/mmm, lies 3 meV per atom below the crystal, which counts as a tie, and has nearly the same volume.", "No lower state came from starting with parallel or opposed spins."]}, "run_times": {"relaxation_and_ground_state": ["The learned potential PET-MAD, first guess at the structure, which DFT may not use (4 atoms): 16 s on 4 vCPUs (AMD EPYC).", "r²SCAN single point, 16 runs: from 6 s (4 atoms, 600 k-points, light settings) to 24 s (8 atoms, 300 k-points, spin-polarised, light settings) on 4 vCPUs (Intel Xeon), summing to 3.9 min.", "r²SCAN relaxation (4 atoms, 704 k-points, 5 steps): 12 s on 4 vCPUs (Intel Xeon).", "r²SCAN relaxation (4 atoms, 3,920 k-points, 6 steps): 20 s on 16 vCPUs (Intel Xeon).", "r²SCAN single point with band energies (4 atoms, 768 k-points, bands at 553 k-points): 21 s on 4 vCPUs (Intel Xeon).", "r²SCAN single point with density of states (4 atoms, 2,592 k-points): 28 s on 4 vCPUs (Intel Xeon).", "r²SCAN+SOC single point with density of states (4 atoms, 2,592 k-points): 30 s on 16 vCPUs (Intel Xeon).", "Together these used 34 vCPU-minutes."]}}